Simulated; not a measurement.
{"formula": "Ba8AuGe2", "space_group": "C2/m", "property": "magnetic moments under pressure", "method": {"name": "r²SCAN, from cells of slightly less and more volume with the shape and atoms relaxed, at 0 K", "program": "dft", "known_error": "In our tests of r²SCAN on three strongly magnetic metals, the net moment's fall with pressure was within 12% of the measured one in two of them, but three times too small in YFe₂, and in 29 crystals whose d ln m/d ln V was 1 or more, another meta-GGA found no magnetic order in half, and typically differed by a factor of two in the rest."}, "notes": ["The values leave out spin–orbit coupling."], "caution": "Some of these results are doubtful; see the notes after them.", "values": {"log_moment_slope_with_log_volume": null, "hydrostatic_bulk_modulus_GPa": 15.4}, "structure": {"cell": {"a": 21.978, "b": 5.475, "c": 7.977, "beta": 102.27}, "sites": [["Ba", "4i", 0.0911, 0, 0.4306], ["Ba", "4i", 0.1671, 0, 0.9659], ["Ba", "4i", 0.2855, 0, 0.672], ["Ba", "4i", 0.4565, 0, 0.1901], ["Au", "2a", 0, 0, 0], ["Ge", "4i", 0.3068, 0, 0.2725]], "relaxed_in": "r²SCAN", "starting_structure": "a calculated one from the Alexandria database"}, "ground_state": {"method": "r²SCAN", "program": "dft", "energy_above_hull_meV_per_atom": 66, "magnetic_order": "ferromagnetic", "kind_of_order_is_decided_in_this_method": false}, "notes_on_the_results": {"notes": ["With 2% less and more volume (steps of 0.02 in ln V), and the shape and atoms relaxed, in the same magnetic order, the pressure changes by +0.32 and −0.30 GPa, which is a bulk modulus of 15.4 GPa. Each 1% of volume changes a by 0.41%, b by 0.25% and c by 0.29%, and the angles too.", "The integral of the spin density's size, which is 0.17 μB per atom, changes by −7.16% when squeezed and by +5.53% when stretched, but some spins turn over, so no slope is given.", "Its elastic constants didn't settle whether the structure is mechanically stable, and these results are for it with its symmetry kept.", "The remaining notes are on the crystal's structure and ground state.", "The magnetic order is undecided, since a rougher run with opposed spins, which are slight within the atomic spheres, ended near or below parallel spins and wasn't followed up. DFT often gives a metal weak moments that the real one lacks, so this one's may not be real."]}, "run_times": {"this_property": ["r²SCAN relaxation in a fixed cell, 14 runs (11 atoms, 200 k-points, spin-polarised): from 62 s (3 steps) to 14 min (5 steps) on 16 vCPUs, summing to 69 min."]}}